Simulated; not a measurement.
{"formula": "HfNiIrPt", "space_group": "Pmmm", "property": "electric field gradients and quadrupole couplings", "method": {"name": "r²SCAN", "program": "our DFT code", "known_error": "These runs use our DFT code's usual PAW data, as the ground state did."}, "notes": ["The gradients are for atoms at rest. Vzz is the tensor's principal value of largest size. A coupling is the size of eQVzz/h, for the isotope's tabulated quadrupole moment Q (Stone, IAEA, INDC(NDS)-0833, 2021).", "Spin–orbit coupling is left out, which can move the gradients at and beside Hf, Ir and Pt. In our tests it moved some heavy elements' by next to nothing, and Bi's in Bi₂Se₃ by over half.", "We haven't compared a gradient at Pt with measurement, so the known error doesn't cover it.", "The gradients are those of the magnetic state, whose order, uneven filling of the orbitals or slight distortion can give a site a gradient or an asymmetry that the structure's symmetry forbids. Where it makes a site's atoms differ, the largest is given. An NQR line leaves out the hyperfine field of that order, which would split it.", "The remaining notes are on the crystal's structure and ground state.", "r²SCAN can give a metal moments that are too large, or that the real one lacks, and can choose the wrong order."], "caution": "Some of these results are doubtful; see the notes after them.", "structure": {"cell": {"a": 3.811, "b": 3.881, "c": 4.004}, "sites": [["Hf", "1a", 0, 0, 0], ["Ni", "1g", 0, 0.5, 0.5], ["Ir", "1f", 0.5, 0.5, 0], ["Pt", "1d", 0.5, 0, 0.5]], "relaxed_in": "r²SCAN", "starting_structure": "a calculated one from the Alexandria database"}, "values": {"sites": {"Hf": {"Vzz_1e21_V_per_m2": -6.99, "asymmetry": 0.71, "isotope": "177Hf", "quadrupole_coupling_size_MHz": 570, "highest_NQR_line_MHz": 116}, "Ni": {"Vzz_1e21_V_per_m2": -2.17, "asymmetry": 0.22, "isotope": "61Ni", "quadrupole_coupling_size_MHz": 8.48, "highest_NQR_line_MHz": 4.28}, "Ir": {"Vzz_1e21_V_per_m2": 11.5, "asymmetry": 0.91, "Vzz_axis": "along a", "isotope": "191Ir", "quadrupole_coupling_size_MHz": 228, "highest_NQR_line_MHz": 128}, "Pt": {"Vzz_1e21_V_per_m2": 14.7, "asymmetry": 0.04}}}, "ground_state": {"method": "r²SCAN", "program": "our DFT code", "energy_above_hull_meV_per_atom": 5, "magnetic_order": "ferromagnetic"}, "notes_on_the_results": {"notes": ["By Löwdin's projections in our DFT code, Ir's d orbitals hold 8.08 electrons, and dxy + dx²−y² − (dxz + dyz)/2 − dz² is −0.07, with z along the axis of Vzz. These counts move charge from anions to cations, so they compare only between sites with like neighbours, and to about 0.03 electron. A positive imbalance makes Vzz more positive, but uneven p orbitals, which aren't counted, often outweigh it.", "The gradient at Pt is what is left of large parts that cancel.", "The gradient at Ir is less sure than the known error says.", "The gradient at Ni is less sure than the known error says. In our repeats of gradients over 0.3 × 10²¹ V/m² that passed our other checks, our DFT code's and VASP's sizes differed by over a quarter at 17 of 48 sites of Ni, against 4% of the sites of most other elements.", "At Hf, Ni and Pt, a coarser mesh of k-points may change the gradient by up to a quarter, or by 0.04 × 10²¹ V/m² where it is small.", "Where the asymmetry is near 1, Vzz's sign and axis say little."]}, "run_times": {"this_property": ["Our DFT code, r²SCAN single point with electric field gradients (4 atoms, 16,758 k-points, spin-polarised): 91 s on 16 vCPUs (Intel Xeon).", "Our DFT code, r²SCAN single point with electric field gradients on a coarser k-mesh as a check (4 atoms, 6,300 k-points, spin-polarised): 66 s on 16 vCPUs (Intel Xeon).", "Our DFT code, r²SCAN single point (4 atoms, 3,456 k-points, spin-polarised): 41 s on 16 vCPUs (AMD EPYC).", "Together these used 53 vCPU-minutes."]}}